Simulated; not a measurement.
{"formula": "Na2CeCdO4", "space_group": "P2/m", "property": "band gap", "method": {"name": "HSE06, without phonons or spin–orbit coupling, but for the values that name the coupling", "program": "dft", "known_error": "In our three tests on gaps that end in an empty f level, HSE06 without spin–orbit coupling lay 0 to 1.1 eV above the measured optical gap."}, "notes": ["Coordinates of k are in the reciprocal axes of the conventional cell."], "structure": {"cell": {"a": 5.736, "b": 3.483, "c": 5.85, "beta": 109.12}, "sites": [["Na", "1a", 0, 0, 0], ["Na", "1e", 0.5, 0.5, 0], ["Ce", "1f", 0, 0.5, 0.5], ["Cd", "1g", 0.5, 0, 0.5], ["O", "2m", 0.2229, 0, 0.7239], ["O", "2n", 0.2487, 0.5, 0.2797]], "relaxed_in": "r²SCAN", "starting_structure": "a calculated one from the Alexandria database"}, "values": {"band_gap_eV": 3.87, "gap_type": "indirect, but nearly direct", "valence_top_at": "zone-boundary point k = (0.5, 0, −0.5)", "conduction_bottom_at": "zone-boundary point k = (0.5, 0.5, −0.5)", "least_direct_gap_eV": 3.88, "least_direct_gap_at": "zone-boundary point k = (0, 0.5, 0)", "band_gap_with_spin_orbit_eV": 3.81}, "ground_state": {"method": "r²SCAN", "program": "dft", "energy_above_hull_meV_per_atom": 21, "band_gap_eV": 2.27, "magnetic_order": "none"}, "notes_on_the_results": {"notes": ["The gap with spin–orbit coupling is HSE06's, less the 0.06 eV that the coupling takes from the gap in r²SCAN on this structure."]}, "run_times": {"this_property": ["HSE06 single point with band energies (8 atoms, 80 k-points, bands at 6 k-points): 60 s on 16 vCPUs (AMD EPYC).", "r²SCAN+SOC single point with band energies (8 atoms, 80 k-points, with a search for the band edges over many further k-points): 5 s on 16 vCPUs (AMD EPYC).", "Together these used 17 vCPU-minutes.", "Of these, the runs added for a study of the band edges with spin–orbit coupling (methods run: r²SCAN+SOC) used 80 vCPU-seconds.", "A calculation may also rest on runs that weren't added for it."]}}